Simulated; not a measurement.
{"formula": "SiI4", "space_group": "Pa-3", "property": "relaxed structure and ground state", "method": {"name": "RPBE", "program": "dft", "in_general": "The crystal is relaxed with density functional theory in a plane-wave PAW code, using RPBE, a GGA functional, with spin. DFT starts from a learned potential's guess (PET-MAD or PET-OMat) where that lies near the starting structure, and from the starting structure too where the guess goes far. A few collinear magnetic orders are tried wherever a moment survives, and the relaxation keeps the starting symmetry unless such an order lowers it. All this is at 0 K, for perfectly ordered crystals, without zero-point energy, spin–orbit coupling, a Hubbard U or long-range dispersion forces.", "caveats": ["Spin–orbit coupling, which is left out, may narrow this gap. In our tests on 207 iodides, pooled over methods from PBE and r²SCAN to hybrids and G₀W₀, it took 0.2 eV off the gap in the median, and up to 0.5."]}, "caution": "Some of these results are doubtful; see the notes after them.", "values": {"volume_Å3_per_atom": 77.29, "density_g_per_cm3": 2.3, "formation_energy_eV_per_atom": -0.448, "band_gap_eV": 2.86, "least_direct_gap_eV": 2.86, "magnetic_order": "none"}, "structure": {"cell": {"a": 14.568}, "sites": [["Si", "8c", 0.1355, 0.1355, 0.1355], ["I", "8c", 0.2333, 0.2333, 0.2333], ["I", "24d", 0.0274, 0.2327, 0.0479]], "relaxed_in": "RPBE", "starting_structure": "a measured one from the Crystallography Open Database", "before_relaxation": {"space_group": "Pa-3", "cell": {"a": 11.98}, "sites": [["Si", "8c", 0.1307, 0.1307, 0.1307], ["I", "8c", 0.2471, 0.2471, 0.2471], ["I", "24d", 0.0081, 0.248, 0.02]]}}, "measured": ["Measured at an unlisted temperature: a = 11.980 Å (Monatshefte für Chemie 131, 813, 2000; COD 1525681). The relaxed volume is 79.8% larger. In the measured cell, the relaxed fractional coordinates put the farthest atom 0.45 Å from its measured place."], "notes_on_the_results": {"notes": ["Relaxed SiI₄: space group Pa-3, 40 atoms in the primitive cell, 77.29 Å³ per atom, 2.30 g/cm³", "Neighbours: Si has 4 I at 2.47 Å [SiI₄ tetrahedron]. I1 has 1 Si at 2.47 Å. I2 has 1 Si at 2.47 Å.", "The strongest bonds, judged by their lengths, form separate SiI₄ groups, and the shortest contact between those is I–I at 5.34 Å.", "DFT ends in this structure from a learned potential's guess, which lay near the starting structure.", "Formation energy: −0.448 eV per atom, from Si (space group Fd-3m) and solid I₂ (space group Cmce).", "Magnetism: no moments survive from a start with parallel spins.", "Band gap (RPBE): 2.86 eV, direct, at Γ. Spin–orbit coupling, which is left out, may narrow this gap. In our tests on 207 iodides, pooled over methods from PBE and r²SCAN to hybrids and G₀W₀, it took 0.2 eV off the gap in the median, and up to 0.5."], "on_the_method": {"caveats": ["Its layers, chains or molecules are all but unbound in this functional, so its volume probably depends on where the relaxation stopped."]}}, "run_times": {"this_calculation": ["RPBE single point (40 atoms, 2×2×2 k-mesh, spin-polarised): 87 s on 4 vCPUs (AMD EPYC).", "RPBE relaxation, 3 runs (40 atoms): from 9 s (4 k-points, 2 steps) to 46 s (2×2×2 k-mesh, 9 steps) on 16 vCPUs (AMD EPYC), summing to 81 s.", "RPBE single point with band energies, 2 runs (40 atoms, 4 k-points): 38 s (bands at 3 k-points) and 40 s (bands at 24 k-points) on 16 vCPUs.", "Together these used 48 vCPU-minutes."]}}